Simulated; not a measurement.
{"material": "amorphous Si₆₈Zn₃₂ oxide", "nominal_atomic_percent": {"O": 62.69, "Si": 25.37, "Zn": 11.94}, "how_its_cells_were_made": "The learned potential PET-MAD-S 1.6 cooled 6 melts of about 100 atoms (starting temperature 3800 to 4400 K) at 84 to 96 K/ps, with its pressure corrected to DFT's, to 45% of their starting temperature, and then to 300 K in a few ps. VASP, in r²SCAN+rVV10 without spin, then relaxed each glass's atoms and volume at 0 K. Springs kept the hot anions from pairing. So fast a quench leaves more disorder than a real glass has, and the composition may really crystallise or unmix.", "cell": "Number 4 of 6. One cell's values scatter about the glass's.", "atoms_in_the_cell": {"O": 64, "Si": 26, "Zn": 12}, "structure": {"method": "A learned potential's quench, last relaxed in r²SCAN+rVV10 by our DFT code.", "cubic_cell_side_angstrom": 11.122, "positions_angstrom": {"O": [[6.84, 9.05, 8.27], [7.61, 4.48, 6.84], [6.62, 7.25, 0.08], [11.02, 9.44, 3.27], [10.3, 5.64, 0.72], [3.16, 1.42, 1.2], [2.88, 6.85, 8.43], [9.77, 2.18, 0.21], [0.91, 7.43, 6.4], [4.41, 9.03, 9.1], [7.13, 5.93, 4.71], [1.57, 2.34, 7.16], [4.48, 1.73, 3.4], [5.25, 2.11, 6.94], [7.49, 2.19, 8.26], [10.73, 4.14, 9.87], [8.11, 7.08, 7.0], [8.52, 2.32, 5.53], [3.11, 3.21, 5.17], [7.99, 5.68, 1.99], [10.04, 4.11, 2.95], [1.07, 0.71, 3.37], [2.17, 8.55, 10.28], [6.01, 4.74, 10.79], [5.27, 4.12, 3.79], [1.22, 7.31, 3.58], [0.12, 0.16, 7.61], [3.37, 7.2, 1.22], [0.68, 1.82, 9.58], [5.75, 0.25, 8.91], [10.3, 11.11, 5.14], [5.54, 2.38, 0.99], [3.31, 8.15, 5.72], [4.96, 9.5, 4.21], [7.28, 10.69, 3.87], [8.67, 0.28, 7.07], [9.66, 5.54, 5.6], [0.82, 7.91, 1.14], [1.49, 9.96, 5.3], [8.5, 10.91, 0.73], [10.07, 2.49, 7.65], [1.82, 4.92, 6.67], [2.75, 9.7, 1.52], [10.86, 10.95, 0.83], [5.72, 7.78, 6.33], [10.0, 9.06, 6.86], [8.4, 5.64, 9.98], [4.87, 10.14, 6.77], [4.88, 5.32, 5.93], [0.49, 3.29, 4.94], [2.14, 9.28, 7.78], [10.09, 6.76, 3.06], [2.85, 3.63, 2.61], [9.69, 9.32, 10.0], [6.22, 6.47, 8.71], [6.49, 8.64, 2.31], [9.6, 8.56, 1.47], [9.59, 1.39, 2.71], [10.71, 6.57, 9.19], [5.21, 2.67, 9.49], [1.06, 2.96, 0.79], [5.37, 10.94, 1.95], [3.55, 3.78, 0.04], [4.78, 6.67, 3.53]], "Si": [[2.93, 8.41, 8.9], [9.99, 5.55, 10.25], [3.94, 3.19, 3.8], [4.78, 8.95, 5.69], [1.85, 8.74, 6.28], [6.1, 9.99, 3.11], [0.45, 10.59, 4.24], [0.34, 1.7, 7.98], [6.71, 7.57, 7.62], [2.65, 3.01, 1.12], [5.48, 9.94, 8.28], [5.14, 3.41, 10.89], [10.04, 10.62, 6.73], [5.55, 5.6, 4.45], [2.32, 8.37, 0.75], [8.11, 5.75, 6.03], [1.72, 3.44, 5.98], [8.62, 1.92, 7.13], [9.54, 5.43, 2.18], [9.58, 0.9, 1.19], [5.91, 1.77, 8.35], [4.72, 1.26, 1.87], [6.82, 6.02, 10.19], [11.1, 2.79, 10.65], [11.08, 7.99, 2.51], [9.66, 9.76, 0.36]], "Zn": [[0.99, 6.13, 7.97], [0.11, 2.49, 3.18], [1.59, 11.11, 1.62], [3.45, 6.12, 6.77], [8.52, 0.82, 4.27], [11.12, 6.58, 4.93], [7.92, 7.56, 1.64], [2.99, 7.04, 3.2], [9.67, 3.75, 4.91], [5.89, 3.79, 6.58], [9.96, 8.25, 8.52], [5.22, 7.52, 1.4]]}}, "density": {"method": "The volume that VASP's r²SCAN+rVV10 gave after the learned potential's quench.", "known_error": "It was 4% from the measured density (root mean square) in 45 oxide glasses and dense films.", "g_per_cm3": 3.06}, "thermal_conductivity": {"method": "Calculated by the harmonic theory of Allen and Feldman, in r²SCAN+rVV10 without spin, by our plane-wave PAW DFT code. That relaxed the cell's atoms again at its volume, to 0.003 eV/Å, and found its force constants by perturbation theory, at 500 eV and Γ. They were interpolated to 4×4×4 wavevectors, with the long-ranged forces of the Born charges. A mode's diffusivity sums its couplings to the others by the heat flux, and we gave that sum's delta function a Gaussian's standard deviation of 1.4 meV, which is four spacings of the lower half of the modes. The modes have Bose–Einstein statistics, and the structure is frozen at every temperature. Anharmonicity, the long free paths of sound waves, any electrons' heat and a film's interfaces are left out.", "known_error": "It usually reads low, and it failed its check on films. For about 55 bulk oxide glasses at room temperature, it gave a median 0.8 of the measured value, and 0.65 to 1.1 for eight in ten. About a quarter of those were measured as diffusivities, which we multiplied by our own heat capacities. For 19 oxide and nitride films the median was 0.8 too, but that range was 0.5 to 1.6, and it predicted the changes between one laboratory's films no better than assuming none. In–Zn and In–Ga–Zn oxides read 0.45 to 0.75, and no oxide of Hf or Zr could be checked. Other temperatures are nearly unchecked, and the cold values can be much lower still, as Si₃N₄'s was at 100 K.", "at_300_k_w_per_m_k": 0.759, "along_x_y_and_z_at_300_k_w_per_m_k": [0.676, 0.772, 0.831], "by_temperature_w_per_m_k": {"100 K": 0.407, "150 K": 0.543, "200 K": 0.638, "250 K": 0.707, "300 K": 0.759, "400 K": 0.833, "500 K": 0.879, "600 K": 0.91}}, "dielectric_response": {"method": "Perturbation theory in r²SCAN+rVV10 by our DFT code, on a shifted 2×2×2 mesh, with the ions' part from the harmonic modes at Γ. One soft mode can dominate that part in a cell.", "known_error": "These weren't themselves checked against measurements. In 356 oxide cells both constants were a median 2% above those of a method in VASP, whose static constant erred by about 25% against measured oxides. That one was 1.6 to 1.8 times too high for five of nine films with much La or Zr, and only 0.4 to 0.6 of the four highest measured constants, those of Nb₂O₅, SrTa₂O₆, LaLuO₃ and a bismuth borate.", "electronic_dielectric_constant": 2.52, "static_dielectric_constant": 5.74, "mean_born_charges_e": {"O": -1.67, "Si": 3.2, "Zn": 1.99}}, "run_times": ["r²SCAN+rVV10 relaxation, perturbation theory with a field and Allen–Feldman sums in our DFT code (102 atoms): 502 s on 16 vCPUs (AMD EPYC)."]}